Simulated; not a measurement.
{"formula": "CaEu2SbO6", "space_group": "P2_1/c", "property": "magnetic ground state among collinear orders", "method": {"name": "r²SCAN", "program": "dft", "known_error": "On compounds whose moments are Eu's in our tests, it told rightly whether a magnet has a net moment or is an antiferromagnet in 40 of 65, gave a net moment to 25 of the 51 antiferromagnets, and gave moments to all 6 that have no magnetic order. Its competing phases and elements may have used any of our builds. Put on one zero, their energies agreed within 0.13 meV per atom in nine of ten, but about one magnetic run in fifty ended in another state."}, "notes": ["The moments are spins alone, and a site's is that within a sphere whose radius is about 0.4 of its atom's shortest bond.", "The values with spin–orbit coupling rest on a further run, with no atom moved and the spins started along c. All the others leave it out.", "r²SCAN can make the volume of a compound of divalent Eu 5% too small. It also binds trivalent Eu too weakly, by about 0.6 eV for each Eu atom beyond its usual error, in our test against measurement.", "r²SCAN can choose the wrong magnetic order in a metal."], "caution": "Some of these results are doubtful; see the notes after them.", "values": {"magnetic_order": "antiferromagnetic", "kind_of_order_is_decided_in_this_method": false, "net_moment_μB_per_formula_unit": 0.0, "site_moments_μB": {"Eu": [6.34, -6.34]}, "with_spin_orbit": {"sizes_of_spin_moments_μB": {"Eu": 6.31}}, "without_it_on_the_same_k_points": {"sizes_of_spin_moments_μB": {"Eu": 6.34}}, "list_of_orders": [{"order": "the ground state's order (spins opposed in none of the Eu–Eu pairs at 3.97 Å, all at 4.09 Å, all at 4.18 Å, none at 4.23 Å and all at 5.49 Å)", "energy_meV_per_magnetic_atom": -2.0}, {"order": "parallel spins", "energy_meV_per_magnetic_atom": 0}, {"order": "spins opposed in all of the Eu–Eu pairs at 3.97 Å, none at 4.09 Å, all at 4.18 Å, none at 4.23 Å and half at 5.49 Å", "energy_meV_per_magnetic_atom": 1.4}, {"order": "spins opposed in half of the Eu–Eu pairs at 3.97 Å, none at 4.09 Å, all at 4.18 Å, half at 4.23 Å and half at 5.49 Å", "energy_meV_per_magnetic_atom": 1.4}]}, "structure": {"cell": {"a": 5.675, "b": 5.908, "c": 9.959, "beta": 124.93}, "sites": [["Ca", "2a", 0, 0, 0], ["Eu", "4e", 0.2615, 0.0537, 0.7475], ["Sb", "2d", 0.5, 0, 0.5], ["O", "4e", 0.1601, 0.0469, 0.2699], ["O", "4e", 0.2655, 0.6806, 0.0509], ["O", "4e", 0.3888, 0.2191, 0.0637]], "relaxed_in": "r²SCAN", "starting_structure": "a guess, made by putting other elements into another crystal's structure, and relaxing or resizing it with learned potentials"}, "ground_state": {"method": "r²SCAN", "program": "dft", "energy_above_hull_meV_per_atom": 0}, "notes_on_the_results": {"notes": ["By their coarse meshes of k-points, the list's energies can be several meV off.", "Its Eu has a moment of about 6 μB, which marks it as trivalent, or nearly so. The real trivalent ion has no moment in its ground state, since its orbital moment, which is left out here, cancels its spin. r²SCAN also puts its one empty majority-spin 4f level at or just above the Fermi level, which closes any real gap or makes it far too narrow.", "The magnetic order is undecided, since the lowest states are too close to rank with confidence. One of them has a net moment of 13.0 μB per formula unit, and the values are for another. Spins are parallel out to 3.99 Å, and opposed in all of the Eu–Eu pairs at 4.09 Å and in all at 4.18 Å. The spins form alternating (001) layers, 4.1 Å apart. The pairs that O bridges at over 140° are Eu–O–Eu at 5.49 Å (153 to 156°), all opposed.", "This is the lowest state found from 13 collinear starts. The list's distances and energies, per Eu, are from rougher runs with fewer k-points, on the structure relaxed from parallel spins. With the two compared states relaxed and with the full k-points, this state lies 3.4 meV per Eu below parallel spins. The list leaves out further states, from +1.7 up.", "r²SCAN puts europium's filled 4f states too high, which often closes a gap. In that functional the crystal's electrons nearly fill whole bands, so the real one may well be a semiconductor."]}}